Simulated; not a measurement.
{"material": "amorphous Hf₀.₇Ta₀.₃O₂.₁₅ on SiGe₃", "family": "amorphous insulators on silicon, germanium and other cubic channels", "design": {"channel": "SiGe3", "host": "Hf", "guest": "Ta", "share": 0.3, "nitrogen": 0}, "what": "one cell of amorphous Hf₀.₇Ta₀.₃O₂.₁₅", "formula": "Hf23Ta10O71", "method": "Quenched from the melt with the learned potential PET-MAD, which also gave the vibrations, and relaxed with its cell in r²SCAN (our DFT code). The gap with vibrations is from one snapshot, so its difference from the gap at rest is noisy. A gap is at Γ. It passes over one filled level for every 20 anions, and up to as many empty ones that are spread over fewer than ten atoms. The optical permittivity is from r²SCAN in VASP.", "check_against_measurements": {"summary": "This method failed its check, against internal photoemission from one group on 12 channels and photoemission from seven groups on silicon. Between channels, a change in the insulator's conduction edge over the channel's valence edge was 0.68 eV off (root mean square), where 0.5 was allowed and predicting no change gives 0.70. A change of insulator was 0.69 eV off for electrons, against 0.64, and 0.87 for holes, against 0.92. Without silica, both were about twice as far off as predicting no change. Against internal photoemission, the conduction edges of insulators other than silica lay 0.5 eV too low on silicon, on average, and 0.5 eV too high on germanium. Barriers for holes were 0.7 eV too high on average, and Al₂O₃'s and HfO₂'s on silicon 0.9 to 2.3 eV too high. Nine of the alloy channels weren't compared, SiGe among them. The channel's gap, which the barrier for electrons subtracts, is unchecked, as are the density, the permittivity and the bonds.", "properties": {}}, "caveats": ["By our own rule, a cell is partly crystallised if its cations' strongest Bragg peak is over half a perfect crystal's. Glassy ones have 0.15 to 0.4 of it, and some lie between.", "The hybrid's gaps of these glasses can miss those of real films by about 2 eV either way. Silica's is 9.9 eV against a measured 8.9 (Afanas'ev and Stesmans, 2000)."], "quench_ps": 14.1, "partly_crystallised": false, "density_g_cm3": 8.316, "optical_permittivity_zz": 4.098, "gap_ev": {"r2scan": 4.321, "hse06": 5.425, "dielectric_dependent_pbe0": 6.136, "dielectric_dependent_pbe0_with_vibrations": 5.64}, "cations": {"Hf": {"anions_around": 6.522, "median_bond_angstrom": 2.12}, "Ta": {"anions_around": 5.6, "median_bond_angstrom": 1.973}}, "largest_force_left_ev_angstrom": 0.044, "structure_from_learned_potential": {"lattice_angstrom": [[11.223, 0.0, 0.0], [0.0, 11.223, 0.0], [0.0, 0.0, 11.223]], "sites_fractional": [["O", 0.1834, 0.4145, 0.04], ["O", 0.4192, 0.2504, 0.1316], ["O", 0.5554, 0.087, 0.3117], ["O", 0.2912, 0.7594, 0.1332], ["O", 0.3264, 0.0129, 0.5784], ["O", 0.9717, 0.3018, 0.2452], ["O", 0.8483, 0.2468, 0.0477], ["O", 0.3078, 0.5643, 0.9503], ["Hf", 0.6018, 0.4778, 0.8004], ["O", 0.3477, 0.027, 0.2393], ["Hf", 0.2384, 0.5846, 0.1183], ["O", 0.1215, 0.1359, 0.5167], ["O", 0.9092, 0.1921, 0.8179], ["Ta", 0.8272, 0.3205, 0.8833], ["Ta", 0.2879, 0.4039, 0.8867], ["O", 0.4707, 0.572, 0.4905], ["Hf", 0.2232, 0.8915, 0.2385], ["O", 0.3049, 0.2636, 0.6423], ["O", 0.1907, 0.7549, 0.9296], ["O", 0.0749, 0.795, 0.2897], ["Hf", 0.1186, 0.2934, 0.6324], ["Hf", 0.0767, 0.1841, 0.3496], ["Hf", 0.3167, 0.8768, 0.9633], ["O", 0.521, 0.8621, 0.2979], ["O", 0.449, 0.1072, 0.7853], ["O", 0.4267, 0.3406, 0.401], ["Hf", 0.799, 0.3576, 0.2814], ["O", 0.6927, 0.9332, 0.1542], ["O", 0.495, 0.8533, 0.0124], ["O", 0.4905, 0.8325, 0.5388], ["Hf", 0.5043, 0.1961, 0.9299], ["O", 0.1555, 0.3704, 0.7955], ["O", 0.3053, 0.2329, 0.9348], ["O", 0.9169, 0.1033, 0.4058], ["O", 0.471, 0.3732, 0.8846], ["O", 0.232, 0.988, 0.838], ["Hf", 0.5178, 0.0, 0.1574], ["O", 0.918, 0.0124, 0.1691], ["O", 0.2846, 0.8534, 0.4025], ["Hf", 0.5599, 0.7794, 0.8629], ["O", 0.0047, 0.9071, 0.5044], ["O", 0.1853, 0.2286, 0.203], ["O", 0.1978, 0.9787, 0.0715], ["Ta", 0.6805, 0.803, 0.2797], ["Hf", 0.9693, 0.6295, 0.2652], ["Hf", 0.8523, 0.3976, 0.566], ["Hf", 0.9399, 0.9294, 0.3241], ["O", 0.0622, 0.6278, 0.8078], ["O", 0.7585, 0.9385, 0.3787], ["O", 0.6728, 0.2048, 0.8438], ["Ta", 0.5659, 0.6906, 0.5438], ["O", 0.1142, 0.1324, 0.7301], ["Hf", 0.0331, 0.3176, 0.0762], ["Ta", 0.4649, 0.3683, 0.2424], ["O", 0.6583, 0.9081, 0.798], ["O", 0.6502, 0.6791, 0.172], ["O", 0.2029, 0.7595, 0.644], ["O", 0.6974, 0.4204, 0.9549], ["O", 0.5488, 0.405, 0.6493], ["O", 0.6853, 0.7046, 0.4284], ["O", 0.0255, 0.4584, 0.6011], ["O", 0.615, 0.1201, 0.0554], ["Ta", 0.0101, 0.7099, 0.9414], ["Hf", 0.7284, 0.5731, 0.0544], ["O", 0.3784, 0.5006, 0.1979], ["O", 0.0016, 0.8731, 0.9369], ["O", 0.7563, 0.183, 0.2506], ["O", 0.8452, 0.669, 0.9673], ["O", 0.9416, 0.2547, 0.5958], ["Hf", 0.7565, 0.0506, 0.7771], ["Ta", 0.1094, 0.5003, 0.4515], ["O", 0.6012, 0.6498, 0.7066], ["O", 0.8363, 0.0333, 0.9475], ["O", 0.7824, 0.0845, 0.601], ["O", 0.5973, 0.6175, 0.9286], ["O", 0.4029, 0.0525, 0.0153], ["O", 0.3892, 0.7804, 0.8155], ["Ta", 0.7859, 0.0849, 0.1016], ["O", 0.5637, 0.0673, 0.527], ["O", 0.0559, 0.6417, 0.0957], ["Hf", 0.3985, 0.4183, 0.567], ["O", 0.9284, 0.9765, 0.7392], ["Ta", 0.2994, 0.0952, 0.7132], ["O", 0.8566, 0.7685, 0.2611], ["O", 0.1071, 0.0166, 0.3018], ["O", 0.1417, 0.3341, 0.4408], ["O", 0.3368, 0.5048, 0.7386], ["O", 0.0936, 0.1675, 0.0014], ["Hf", 0.1403, 0.7967, 0.4906], ["Hf", 0.7049, 0.1095, 0.4266], ["Ta", 0.2608, 0.1412, 0.0814], ["Hf", 0.244, 0.6627, 0.7812], ["O", 0.0311, 0.6559, 0.4517], ["Hf", 0.4463, 0.9795, 0.4356], ["O", 0.6271, 0.4064, 0.2215], ["O", 0.1321, 0.5332, 0.278], ["O", 0.8518, 0.5116, 0.1771], ["O", 0.2511, 0.5308, 0.5208], ["O", 0.7461, 0.3056, 0.4499], ["Hf", 0.9664, 0.0665, 0.587], ["O", 0.952, 0.4123, 0.9427], ["Hf", 0.0287, 0.0396, 0.876], ["O", 0.9009, 0.4752, 0.4003], ["O", 0.7772, 0.4211, 0.7352]]}, "structure_after_r2scan": {"lattice_angstrom": [[11.206, -0.199, 0.129], [-0.199, 11.278, -0.038], [0.129, -0.038, 11.145]], "sites_fractional": [["O", 0.1856, 0.4155, 0.0421], ["O", 0.4264, 0.2532, 0.1254], ["O", 0.5525, 0.0787, 0.316], ["O", 0.2879, 0.7629, 0.1301], ["O", 0.3214, 0.013, 0.5789], ["O", 0.9724, 0.3028, 0.2432], ["O", 0.8462, 0.2471, 0.0481], ["O", 0.3087, 0.5682, 0.9484], ["Hf", 0.6061, 0.4787, 0.7999], ["O", 0.3434, 0.0322, 0.2254], ["Hf", 0.24, 0.5866, 0.1202], ["O", 0.1228, 0.141, 0.5133], ["O", 0.9052, 0.195, 0.8123], ["Ta", 0.8272, 0.3203, 0.8838], ["Ta", 0.2928, 0.4058, 0.8883], ["O", 0.474, 0.5723, 0.4879], ["Hf", 0.2192, 0.8936, 0.236], ["O", 0.3046, 0.2668, 0.6369], ["O", 0.1897, 0.7537, 0.9242], ["O", 0.0712, 0.7973, 0.2927], ["Hf", 0.1193, 0.2964, 0.6321], ["Hf", 0.0757, 0.1869, 0.3474], ["Hf", 0.3153, 0.8771, 0.9576], ["O", 0.5167, 0.8574, 0.2984], ["O", 0.4457, 0.1177, 0.7822], ["O", 0.4281, 0.3428, 0.3957], ["Hf", 0.8013, 0.3573, 0.2809], ["O", 0.6911, 0.9308, 0.1518], ["O", 0.4906, 0.8531, 0.0144], ["O", 0.4865, 0.8285, 0.5457], ["Hf", 0.5056, 0.1978, 0.9325], ["O", 0.1614, 0.3724, 0.7961], ["O", 0.3031, 0.2329, 0.9364], ["O", 0.9162, 0.1037, 0.4063], ["O", 0.4725, 0.3732, 0.8837], ["O", 0.2288, 0.9889, 0.8346], ["Hf", 0.5148, 0.9964, 0.1549], ["O", 0.9161, 0.015, 0.1715], ["O", 0.2814, 0.8603, 0.4003], ["Hf", 0.5592, 0.7739, 0.8679], ["O", 0.0002, 0.9099, 0.5059], ["O", 0.1896, 0.23, 0.2009], ["O", 0.1918, 0.9749, 0.0661], ["Ta", 0.6767, 0.8037, 0.2783], ["Hf", 0.9687, 0.6304, 0.2697], ["Hf", 0.854, 0.3962, 0.5669], ["Hf", 0.9377, 0.9294, 0.3251], ["O", 0.0631, 0.6186, 0.8077], ["O", 0.7557, 0.9395, 0.3776], ["O", 0.673, 0.2022, 0.845], ["Ta", 0.5662, 0.6921, 0.5481], ["O", 0.1124, 0.1355, 0.73], ["Hf", 0.0336, 0.3153, 0.0716], ["Ta", 0.4667, 0.3737, 0.2366], ["O", 0.658, 0.9051, 0.8038], ["O", 0.6448, 0.6762, 0.1749], ["O", 0.203, 0.7589, 0.6439], ["O", 0.6943, 0.4161, 0.9552], ["O", 0.5566, 0.408, 0.6442], ["O", 0.6847, 0.7107, 0.4305], ["O", 0.0263, 0.4594, 0.604], ["O", 0.6159, 0.1165, 0.0562], ["Ta", 0.0094, 0.7023, 0.9413], ["Hf", 0.7223, 0.564, 0.0627], ["O", 0.3815, 0.5027, 0.1921], ["O", 0.9979, 0.8645, 0.9311], ["O", 0.7548, 0.1822, 0.2519], ["O", 0.8453, 0.6569, 0.972], ["O", 0.9425, 0.2562, 0.5918], ["Hf", 0.7561, 0.0502, 0.7795], ["Ta", 0.1145, 0.5052, 0.4558], ["O", 0.6056, 0.6508, 0.7089], ["O", 0.8401, 0.0336, 0.9484], ["O", 0.7819, 0.0815, 0.6025], ["O", 0.5997, 0.6145, 0.933], ["O", 0.4035, 0.052, 0.0088], ["O", 0.3918, 0.7787, 0.8135], ["Ta", 0.7858, 0.0835, 0.1039], ["O", 0.5641, 0.0642, 0.5353], ["O", 0.0572, 0.641, 0.0968], ["Hf", 0.4049, 0.4184, 0.5668], ["O", 0.9257, 0.9773, 0.7398], ["Ta", 0.2969, 0.1002, 0.7126], ["O", 0.8545, 0.7661, 0.2636], ["O", 0.1063, 0.0193, 0.2997], ["O", 0.1363, 0.3401, 0.436], ["O", 0.3488, 0.506, 0.7394], ["O", 0.0896, 0.1634, 0.0023], ["Hf", 0.1375, 0.8049, 0.4954], ["Hf", 0.7049, 0.1084, 0.4296], ["Ta", 0.2595, 0.1369, 0.0804], ["Hf", 0.2441, 0.6584, 0.7775], ["O", 0.0367, 0.6578, 0.4579], ["Hf", 0.4486, 0.973, 0.4434], ["O", 0.6317, 0.412, 0.2153], ["O", 0.1359, 0.5421, 0.2808], ["O", 0.8524, 0.5118, 0.1791], ["O", 0.2552, 0.5263, 0.53], ["O", 0.7472, 0.3027, 0.4505], ["Hf", 0.9655, 0.0691, 0.5876], ["O", 0.956, 0.4108, 0.9415], ["Hf", 0.0278, 0.0331, 0.877], ["O", 0.9023, 0.4779, 0.401], ["O", 0.7802, 0.4206, 0.7369]]}, "run_times": ["r²SCAN and HSE06 on the channel's crystal in our DFT code (8 atoms): 227 s on 16 vCPUs (AMD EPYC).", "melt, quench and vibrations of the glass with PET-MAD, 6 runs (104 atoms): 1,465 to 3,469 s each on 4 vCPUs (AMD EPYC, Intel Xeon).", "r²SCAN relaxation of the glass in our DFT code, 6 runs (104 atoms): 164 to 480 s each on 16 vCPUs (AMD EPYC).", "levels of the glass in our DFT code, once with HSE06 and twice with dielectric-dependent PBE0, 6 runs (104 atoms): 425 to 805 s each on 16 vCPUs (AMD EPYC, Intel Xeon).", "melt and quench of the insulator on the channel with PET-MAD, 10 runs (230 atoms): 568 to 1,726 s each on 16 vCPUs (AMD EPYC, Intel Xeon).", "r²SCAN relaxation of the stack in our DFT code, 10 runs (230 atoms): 247 to 760 s each on 16 vCPUs (Intel Xeon)."]}